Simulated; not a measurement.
{"formula": "V2O3", "space_group": "Pbca", "property": "refractive index and optical absorption", "method": {"name": "r²SCAN+U by independent particles, moved to HSE06's gap, without excitons, local fields, phonons or spin–orbit coupling", "program": "dft", "known_error": "We have no test on magnets, and in our tests on 54 other crystals with direct gaps over 1.2 eV, it missed the refractive index measured below the gap by 3% on average."}, "notes": ["HSE06 can hold up moments and open a false gap in a compound that is really a metal, as many with one d electron or a mixed valence are.", "The onsets share the error of HSE06's gap. In our tests on seven magnetic oxides of Ti or V, HSE06's gap was 0.9 to 2.2 eV wider than the measured one.", "Coordinates of k are in the reciprocal axes of the conventional cell.", "The remaining notes are on the crystal's structure and ground state.", "In our tests on oxides, the gap in r²SCAN with a U missed measured ones by 0.5 eV on average, and was about as often too wide as too narrow.", "r²SCAN+U can choose the wrong magnetic order, or give one to a crystal that really has none."], "caution": "Some of these results are doubtful; see the notes after them.", "structure": {"cell": {"a": 5.038, "b": 5.368, "c": 14.787}, "sites": [["V", "8c", -0.0026, 0.1758, 0.073], ["V", "8c", -0.0015, 0.2436, 0.3218], ["O", "8c", 0.1407, 0.1137, 0.2018], ["O", "8c", 0.1555, 0.6725, 0.5489], ["O", "8c", 0.2009, 0.5307, 0.8748]], "relaxed_in": "r²SCAN+U (U = 1 eV on V)", "starting_structure": "a calculated one from the Materials Project"}, "values": {"refractive_index_at_long_wavelengths": 2.5, "electronic_permittivity": 6.25, "refractive_index_at_589_nm": 2.94, "refractive_index_at_589_nm_by_polarisation": {"along a": 3.09, "along b": 2.99, "along c": 2.73}, "birefringence_at_long_wavelengths": 0.129, "birefringence_at_589_nm": 0.355, "abbe_number": null, "onset_of_direct_absorption_at_1_per_μm_eV": 2.2, "onset_above_band_gap_eV": 0.04, "onset_of_direct_absorption_at_10_per_μm_eV": 2.43, "direct_absorption_at_589_nm_per_μm": 0, "efficiency_of_an_ideal_solar_cell_0.5_μm_thick_by_direct_absorption_percent": 18.2}, "ground_state": {"method": "r²SCAN+U", "program": "dft", "energy_above_hull_meV_per_atom": 25, "magnetic_order": "antiferromagnetic"}, "notes_on_the_results": {"notes": ["Every transition is moved up by 1.31 eV, which makes the least direct gap 2.20 eV, as in HSE06. The band gap in HSE06 is 2.16 eV, and without phonons nothing is absorbed between the two.", "The transition across r²SCAN+U's least direct gap, at a point near k = (0.34, 0, 0.47), is weak: its Kane energy 2|p|²/m is 0.07 eV, as a mean over polarisations (0.10 along a, 0.08 along b and 0.02 along c). That is summed over the 2 transitions within about 0.03 eV of the lowest. No transition at that point up to 3.0 eV higher has a mean Kane energy of 1 eV.", "Up to 9 eV, the mean ε₂, smoothed by 0.1 eV, has peaks of 5.4 at 2.7 eV and 3.9 at 5.4 eV.", "The mean index rises by 0.4964 from 656 to 486 nm, for an Abbe number of 3.9, which doesn't count, since the crystal absorbs at or near those wavelengths.", "Sunlight (AM1.5G) offers 11.3 mA/cm² above the band gap of 2.16 eV, of which a film 500 nm thick on a mirror, with no reflection at its front, absorbs 10.6. With only the radiative loss of a perfect absorber with that gap, a film's efficiency would be 18.2%. That is as uncertain as the absorption near the edge.", "The shift exceeds the gap that it corrects, so the strength of the absorption near the edge is uncertain. Where that absorption is strong, the index is uncertain too, even at long wavelengths. In a magnet one shift for all transitions is crude, and those within an ion's own shell, which colour many such crystals, are missing.", "The remaining notes are on the crystal's structure and ground state.", "The crystal lies 25 meV per atom above another structure of this formula, a measured one (COD 1532125) in space group C2/c."]}, "run_times": {"this_property": ["HSE06 single point with band energies (40 atoms, 18 k-points, bands at 9 k-points, spin-polarised): 3.8 min on 16 vCPUs (AMD EPYC).", "r²SCAN+U single point with independent-particle optics (40 atoms, 100 k-points, 50-point k-mesh for the optics, 353 bands, k·p interpolation between the k-points, spin-polarised): 2.9 min on 16 vCPUs (AMD EPYC).", "r²SCAN+U single point with independent-particle optics (40 atoms, 100 k-points, 1 k-point for the optics, 129 empty bands, spin-polarised): 3.4 min on 16 vCPUs (AMD EPYC).", "Together these used 2.7 vCPU-hours."]}}